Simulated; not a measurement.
{"material": "ZrB₁₂ on 6H-SiC(0001)", "family": "contacts to silicon carbide", "design": {"semiconductor": "6H-SiC", "face": "(0001)", "contact": "ZrB12"}, "name": "ZrB₁₂ on 6H-SiC(0001)", "semiconductor": "6H-SiC", "semiconductor_face": "(0001)", "contact": "ZrB12", "contact_structure": "relaxed from COD 8100741", "contact_space_group": "Fm-3m", "spin": "none, so any magnetic order is left out", "terminating_element": null, "segregated_element": null, "method": "Periodic cells of alternating semiconductor and contact, each with two interfaces and its own orientation of the contact, which takes the strain. The learned potential PET-MAD chose each cell's endings and arrangement. Our DFT code then relaxed all but the semiconductor's middle in r²SCAN (PAW, 480 eV). A barrier joins r²SCAN's Fermi level to the bulk's HSE06 band edges through the electrostatic potential in that middle, with spin–orbit coupling in the valence edge. It is the named face's, and the interface energy is the mean of that face's and the opposite one's. The interface energy is against the bulk semiconductor and the strained contact, whose strain energy is the learned potential's, at the chemical potentials given, which are in the middle of any range that is left free, and against the pure element for any added atoms. That with no reservoir has each cell at the potentials that favour it least, of those that the two crystals allow. A relaxation has settled once its forces are under 0.12 eV/Å and the next step promises under 0.03 eV, or once they are under 0.35 eV/Å and two steps have gained under 0.03 eV.", "check_against_measurements": {"summary": "This method failed its comparison with measurements on such contacts. Against 8 published barriers of cleanly laid or reacted contacts on bare 6H-SiC, it was 0.39 eV off (root mean square), and 0.18 eV too high on average. Seven more, on oxygen-covered 3C-SiC, were 0.71 eV too low. Over all 15, the difference between two contacts was 0.51 eV off, which is worse than the 0.41 eV of predicting none, and had the right sign in only 12 of 23 pairs that differ by 0.2 eV or more. Most compounds, and interface energies, are unchecked. The calculated gaps are 0.11 to 0.14 eV under the measured ones in Hara's thesis (Kyoto University). So these values are this method's, and aren't known to be a real contact's.", "properties": {}}, "notes": ["with one cell, the barrier is that of the arrangement found, and another search could give a different one", "on this polar face the barrier is rough, as the potential's slope in the semiconductor's middle is followed in a straight line to the face", "every interface is clean and at 0 K; the search lets the outer 3 to 4 Å of each crystal mix, which for a reactive metal can take up most or all of the contact, as that may be only 11 Å thick", "the search is short and can miss the lowest arrangement, and the barriers have no image lowering or band bending", "the k-mesh is shifted to leave out the zone's centre, so states at a band's very edge aren't sampled; a negative barrier means that the Fermi level lies in the band, and its size is rough", "VASP supplied the band edges' small steps from the k-mesh to the true extrema, and the spin–orbit shift", "the search could add or remove outer atoms, so the element that meets the contact needn't be the one that usually ends this face"], "electron_barrier_eV": 0.38, "hole_barrier_eV": 2.53, "hse06_band_gap_eV": 2.91, "interface_energy_J_per_m2": 1.39, "interface_energy_with_no_reservoir_J_per_m2": 1.75, "values_are": "means over the cells", "cells_without_a_result": 0, "barrier_standard_error_eV": 0.27, "barrier_standard_error_is": "from the 0.27 eV by which such a contact's cells usually scatter", "chemical_potentials_against_the_elements_eV": {"Si": -0.36, "C": -0.36, "Zr": -1.48, "B": -0.12}, "cells": [{"contact_face": "(111)", "contact_strains_percent": [1.9, 1.9], "area_angstrom2": 24.6, "formula": "C27B39Si27Zr4", "electron_barrier_eV": 0.38, "hole_barrier_eV": 2.53, "interface_energy_J_per_m2": 1.39, "rough_electron_barrier_at_the_opposite_face_eV": 1.48, "k_mesh": [6, 6, 1], "largest_force_eV_per_angstrom": 0.154, "relaxation_settled": true, "thickest_mixed_layer_angstrom": 0.0, "contact_atoms": 43, "contact_atoms_over_3.6_angstrom_from_the_semiconductors": 29, "structure_from_the_learned_potential": {"lattice_angstrom": [[0.0, 5.329, 0.0], [-4.615, -2.664, 0.0], [-0.001, -0.001, 37.146]], "species": ["B", "B", "B", "B", "B", "B", "B", "B", "B", "Zr", "B", "B", "B", "C", "C", "C", "Si", "Si", "Si", "C", "C", "C", "Si", "Si", "Si", "C", "C", "C", "Si", "Si", "Si", "C", "C", "C", "Si", "Si", "Si", "C", "C", "C", "Si", "Si", "Si", "C", "C", "C", "Si", "Si", "Si", "C", "C", "C", "Si", "Si", "Si", "C", "C", "C", "Si", "Si", "Si", "C", "C", "C", "Si", "Si", "Si", "Zr", "B", "B", "B", "B", "B", "B", "B", "B", "B", "B", "B", "B", "Zr", "B", "B", "B", "B", "B", "B", "B", "B", "B", "B", "B", "B", "Zr", "B", "B", "B"], "cartesian_positions_angstrom": [[-1.493, 0.914, -14.703], [-3.072, 3.494, -14.704], [-0.049, 3.57, -14.702], [-4.614, -0.891, -14.66], [-3.075, 1.768, -14.66], [-1.542, 4.435, -14.656], [-3.486, -0.981, -13.212], [-2.026, 0.13, -13.209], [-3.716, 0.842, -13.209], [-1.54, 2.662, -12.83], [-3.813, -1.985, -11.855], [-0.993, 0.352, -11.854], [-4.426, 1.625, -11.854], [-1.507, 0.881, -10.403], [-0.012, 3.581, -10.403], [-3.099, 3.526, -10.402], [-3.066, 1.754, -9.766], [-1.564, -0.89, -9.766], [-4.603, -0.869, -9.764], [-3.068, 1.767, -7.872], [-1.552, -0.893, -7.872], [-4.613, -0.876, -7.87], [-4.616, 2.663, -7.255], [-1.539, 2.664, -7.236], [-3.078, -0.0, -7.23], [-3.078, -0.001, -5.337], [-0.001, 0.0, -5.352], [-1.54, 2.665, -5.34], [-0.002, 1.775, -4.721], [-1.537, 4.442, -4.72], [-3.079, 1.777, -4.721], [0.0, 1.776, -2.831], [-1.538, 4.441, -2.831], [-3.077, 1.776, -2.831], [-1.538, 0.888, -2.204], [-3.077, -1.776, -2.204], [0.0, 3.553, -2.204], [-1.538, 0.888, -0.317], [-3.077, -1.776, -0.317], [0.0, 3.553, -0.317], [-3.077, 0.0, 0.314], [0.0, 0.0, 0.314], [-1.538, 2.664, 0.314], [-3.077, 0.0, 2.206], [0.0, 0.0, 2.206], [-1.538, 2.664, 2.206], [-1.538, 0.888, 2.831], [-3.077, -1.776, 2.831], [0.0, 3.553, 2.831], [-1.539, 0.885, 4.726], [-3.082, -1.774, 4.726], [0.002, 3.557, 4.726], [-0.009, 1.784, 5.344], [-1.542, 4.432, 5.345], [-3.068, 1.78, 5.345], [-1.541, 4.424, 7.246], [-3.059, 1.782, 7.246], [-0.013, 1.79, 7.244], [-4.614, 2.666, 7.813], [-3.076, 0.001, 7.836], [-1.538, 2.666, 7.931], [-4.616, 2.667, 9.664], [-3.077, 0.003, 9.717], [-1.539, 2.665, 9.933], [-1.527, -0.736, 10.398], [-4.49, -0.972, 10.397], [-3.214, 1.714, 10.399], [-1.532, 2.667, 12.304], [-1.024, -0.215, 12.436], [-4.288, -1.668, 12.436], [-3.91, 1.884, 12.438], [-1.535, 0.87, 13.926], [-3.086, -1.767, 13.927], [-4.594, 0.895, 13.928], [-1.583, 4.416, 13.956], [-4.607, -0.835, 13.956], [-3.026, 1.746, 13.956], [-0.522, 4.438, 15.398], [-3.578, 2.65, 15.397], [-0.501, 0.898, 15.397], [-3.07, 0.003, 16.03], [-1.017, 3.56, 16.752], [-2.571, 2.661, 16.752], [-1.014, 1.765, 16.752], [-1.537, -0.859, 18.197], [-3.102, 1.756, 18.198], [-4.586, 0.901, 18.202], [-3.101, -1.766, 18.202], [-1.535, 0.855, 18.202], [-4.584, -0.908, 18.198], [-2.059, 1.765, 19.646], [-0.499, 2.655, 19.646], [-2.049, 3.562, 19.647], [-4.61, 2.665, 20.359], [-2.555, 0.896, 21.007], [-4.115, -0.003, 21.008], [-2.555, -0.904, 21.008]]}, "structure_relaxed_in_r2scan": {"lattice_angstrom": [[0.0, 5.329, 0.0], [-4.615, -2.664, 0.0], [-0.006, 0.004, 37.183]], "species": ["B", "B", "B", "B", "B", "B", "B", "B", "B", "Zr", "B", "B", "B", "C", "C", "C", "Si", "Si", "Si", "C", "C", "C", "Si", "Si", "Si", "C", "C", "C", "Si", "Si", "Si", "C", "C", "C", "Si", "Si", "Si", "C", "C", "C", "Si", "Si", "Si", "C", "C", "C", "Si", "Si", "Si", "C", "C", "C", "Si", "Si", "Si", "C", "C", "C", "Si", "Si", "Si", "C", "C", "C", "Si", "Si", "Si", "Zr", "B", "B", "B", "B", "B", "B", "B", "B", "B", "B", "B", "B", "Zr", "B", "B", "B", "B", "B", "B", "B", "B", "B", "B", "B", "B", "Zr", "B", "B", "B"], "cartesian_positions_angstrom": [[-1.492, 0.913, -14.723], [-3.069, 3.498, -14.72], [-0.044, 3.571, -14.717], [-4.614, -0.885, -14.673], [-3.066, 1.77, -14.677], [-1.54, 4.43, -14.671], [-3.505, -0.975, -13.21], [-2.018, 0.108, -13.209], [-3.697, 0.854, -13.208], [-1.536, 2.659, -12.874], [-3.791, -1.994, -11.878], [-0.995, 0.373, -11.878], [-4.443, 1.61, -11.879], [-1.505, 0.874, -10.399], [-0.008, 3.587, -10.398], [-3.106, 3.528, -10.397], [-3.062, 1.756, -9.764], [-1.564, -0.894, -9.764], [-4.608, -0.866, -9.763], [-3.065, 1.768, -7.868], [-1.552, -0.895, -7.868], [-4.614, -0.874, -7.868], [-4.616, 2.664, -7.258], [-1.539, 2.664, -7.236], [-3.077, -0.0, -7.232], [-3.077, -0.0, -5.337], [0.0, -0.0, -5.353], [-1.539, 2.664, -5.339], [-0.0, 1.775, -4.724], [-1.537, 4.441, -4.724], [-3.078, 1.777, -4.723], [0.0, 1.776, -2.831], [-1.538, 4.441, -2.831], [-3.077, 1.776, -2.831], [-1.538, 0.888, -2.204], [-3.077, -1.776, -2.204], [0.0, 3.553, -2.204], [-1.538, 0.888, -0.317], [-3.077, -1.776, -0.317], [0.0, 3.553, -0.317], [-3.077, 0.0, 0.314], [0.0, 0.0, 0.314], [-1.538, 2.664, 0.314], [-3.077, 0.0, 2.206], [0.0, 0.0, 2.206], [-1.538, 2.664, 2.206], [-1.538, 0.888, 2.831], [-3.077, -1.776, 2.831], [0.0, 3.553, 2.831], [-1.537, 0.884, 4.723], [-3.08, -1.776, 4.723], [0.004, 3.555, 4.723], [-0.006, 1.783, 5.346], [-1.54, 4.431, 5.346], [-3.066, 1.779, 5.347], [-1.54, 4.426, 7.24], [-3.06, 1.78, 7.239], [-0.008, 1.786, 7.239], [-4.612, 2.664, 7.821], [-3.075, -0.0, 7.848], [-1.536, 2.664, 7.93], [-4.611, 2.662, 9.658], [-3.074, -0.001, 9.72], [-1.536, 2.664, 9.916], [-1.521, -0.725, 10.421], [-4.479, -0.983, 10.42], [-3.22, 1.706, 10.426], [-1.53, 2.668, 12.313], [-1.033, -0.164, 12.423], [-4.252, -1.691, 12.426], [-3.958, 1.854, 12.427], [-1.539, 0.872, 13.956], [-3.086, -1.767, 13.951], [-4.596, 0.894, 13.953], [-1.583, 4.411, 13.95], [-4.614, -0.831, 13.952], [-3.022, 1.752, 13.953], [-0.539, 4.449, 15.416], [-3.575, 2.64, 15.42], [-0.486, 0.914, 15.421], [-3.081, -0.01, 15.855], [-1.045, 3.577, 16.768], [-2.572, 2.64, 16.777], [-0.986, 1.785, 16.781], [-1.54, -0.86, 18.218], [-3.106, 1.744, 18.214], [-4.594, 0.882, 18.202], [-3.099, -1.784, 18.232], [-1.538, 0.858, 18.216], [-4.587, -0.925, 18.238], [-2.068, 1.773, 19.658], [-0.502, 2.657, 19.66], [-2.041, 3.568, 19.663], [-4.616, 2.664, 20.516], [-2.549, 0.903, 21.019], [-4.119, 0.009, 21.025], [-2.561, -0.905, 21.026]]}}], "notes_on_the_results": {"notes": ["the search could add or remove atoms at the chemical potentials given, as if from a reservoir, and the interface energy includes what that gained; had the two crystals been their only source, with pure elements left over, the same cells would give 1.75 J/m², or less if those elements reacted in turn"]}, "run_times": ["structure search with the learned potential PET-MAD (97 atoms): 808 s on 16 vCPUs (AMD EPYC).", "r²SCAN relaxation in our DFT code (97 atoms): 90 s on 16 vCPUs (AMD EPYC).", "r²SCAN single point in our DFT code (97 atoms): 99 s on 16 vCPUs (AMD EPYC)."]}